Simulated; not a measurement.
{"formula": "KF3", "space_group": "P2_12_12_1", "property": "refractive index and optical absorption", "method": {"name": "r²SCAN by independent particles, moved to HSE06's gap, without excitons, local fields, phonons or spin–orbit coupling", "program": "dft", "known_error": "In our tests on 54 crystals with direct gaps over 1.2 eV, it missed the refractive index measured below the gap by 3% on average, while Abbe numbers were about a quarter too high, and absorption near the edge was often only half the measured."}, "notes": ["The onsets rest on HSE06's gap, which is too narrow in such halides, and leave out excitons, which lower a real edge and so take back part of that error. In our tests on five, that gap lay from 1.5 eV under the measured edge of absorption to 0.3 above it.", "The remaining notes are on the crystal's structure and ground state.", "DFT overbinds the F₃⁻ ion. In our test of the free ion, F⁻ and F₂ bind by 1.03 eV in CCSD(T), but by 1.76 in r²SCAN and 1.24 in HSE06. So a crystal that holds it can seem more stable than it is, by about that difference for each ion. In our tests on three salts of Br₃⁻ and I₃⁻, which are measured from the solid halogens, r²SCAN and HSE06 differed by under 0.1 eV, against 0.6 to 0.7 for those of F₃⁻.", "The gap of a halide in r²SCAN is typically 25 to 35% too narrow, by our tests."], "caution": "The crystal's structure or ground state is in some doubt; see the notes after the results.", "structure": {"cell": {"a": 4.302, "b": 6.695, "c": 8.783}, "sites": [["K", "4a", 0.1431, 0.0277, 0.1331], ["F", "4a", 0.0256, 0.6336, 0.0804], ["F", "4a", 0.0974, 0.2107, 0.8448], ["F", "4a", 0.1971, 0.5362, 0.6221]], "relaxed_in": "r²SCAN", "starting_structure": "a guess, made by putting other elements into another crystal's structure, and relaxing or resizing it with learned potentials"}, "values": {"refractive_index_at_long_wavelengths": 1.75, "electronic_permittivity": 3.05, "refractive_index_at_589_nm": 1.83, "refractive_index_at_589_nm_by_polarisation": {"along a": 2.06, "along b": 1.98, "along c": 1.4}, "birefringence_at_long_wavelengths": 0.557, "birefringence_at_589_nm": 0.66, "abbe_number": 11, "onset_of_direct_absorption_at_1_per_μm_eV": 4.36, "onset_above_band_gap_eV": 0.01, "onset_of_direct_absorption_at_10_per_μm_eV": 4.42, "direct_absorption_at_589_nm_per_μm": 0, "efficiency_of_an_ideal_solar_cell_0.5_μm_thick_by_direct_absorption_percent": 0.0}, "ground_state": {"method": "r²SCAN", "program": "dft", "energy_above_hull_meV_per_atom": 8, "magnetic_order": "none"}, "notes_on_the_results": {"notes": ["Every transition is moved up by 1.51 eV, which makes the least direct gap 4.36 eV, as in HSE06. That is also its band gap.", "The transition across r²SCAN's least direct gap, at Γ, is weak: its Kane energy 2|p|²/m is 0.01 eV, as a mean over polarisations (0.02 along a, 0.02 along b and 0.00 along c). That is summed over the 3 transitions within about 0.03 eV of the lowest. The first transition at that point whose mean Kane energy is 1 eV or more lies 0.54 eV higher. But absorption is strong just above that gap, so the transition across the least direct gap doesn't describe the edge.", "The polarisations' onsets lie close together: their spread, from where one reaches 1 per μm to where all do, is 0.05 eV.", "Up to 11 eV, the mean ε₂, smoothed by 0.1 eV, has peaks of 31 at 4.9 eV, 0.11 at 7.2 eV and 0.17 at 9.3 eV.", "The remaining notes are on the crystal's structure and ground state.", "The crystal lies 8 meV per atom above another structure of this formula, one built by analogy with a form of CsBr₃, in space group Pnma."]}, "run_times": {"this_property": ["HSE06 single point with band energies (16 atoms, 54 k-points, bands at 8 k-points): 15 s on 16 vCPUs (AMD EPYC).", "r²SCAN single point with independent-particle optics (16 atoms, 80 k-points, 40-point k-mesh for the optics, 113 bands, k·p interpolation between the k-points): 67 s on 4 vCPUs (Intel Xeon).", "r²SCAN single point with independent-particle optics (16 atoms, 80 k-points, 1 k-point for the optics, 27 empty bands): 35 s on 4 vCPUs (Intel Xeon).", "Together these used 11 vCPU-minutes."]}}